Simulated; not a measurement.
{"formula": "La2TiVS6", "space_group": "P2_1/c", "property": "magnetic ground state among collinear orders", "method": {"name": "r²SCAN", "program": "dft", "known_error": "On insulators without a U in our tests, it told rightly whether a magnet has a net moment or is an antiferromagnet in 124 of 135, missed measured ordered moments by 0.4 μB on average, and gave an order to 9 of 22 that really have none. Its competing phases and elements may have used one too. Put on one zero, their energies agreed within 0.13 meV per atom in nine of ten, but about one magnetic run in fifty ended in another state."}, "notes": ["The moments are spins alone, and a site's is that within a sphere whose radius is about 0.4 of its atom's shortest bond."], "caution": "Some of these results are doubtful; see the notes after them.", "structure": {"cell": {"a": 6.416, "b": 7.034, "c": 11.297, "beta": 124.05}, "sites": [["La", "4e", 0.2847, 0.0948, 0.7507], ["Ti", "2a", 0, 0, 0], ["V", "2d", 0.5, 0, 0.5], ["S", "4e", 0.1471, 0.0169, 0.2482], ["S", "4e", 0.2302, 0.6957, 0.0494], ["S", "4e", 0.3631, 0.1885, 0.0488]], "relaxed_in": "r²SCAN", "starting_structure": "a calculated one from the Alexandria database"}, "values": {"magnetic_order": "antiferromagnetic", "kind_of_order_is_decided_in_this_method": true, "net_moment_μB_per_formula_unit": 0.0, "site_moments_μB": {"Ti": [0.04, -0.04], "V": [2.14, -2.14]}, "list_of_orders": [{"order": "the ground state's order (spins opposed in none of the V–V pairs at 6.42 Å, all at 6.65 Å and none at 7.03 Å)", "energy_meV_per_magnetic_atom": -17.5}, {"order": "spins opposed in all of the V–V pairs at 6.42 Å, all at 6.65 Å and none at 7.03 Å", "energy_meV_per_magnetic_atom": -12.4}, {"order": "spins opposed in none of the V–V pairs at 6.42 Å, half at 6.65 Å and all at 7.03 Å", "energy_meV_per_magnetic_atom": -12.1}, {"order": "spins opposed in all of the V–V pairs at 6.42 Å, half at 6.65 Å and none at 7.03 Å", "energy_meV_per_magnetic_atom": -10.1}, {"order": "parallel spins", "energy_meV_per_magnetic_atom": 0}]}, "ground_state": {"method": "r²SCAN", "program": "dft", "energy_above_hull_meV_per_atom": 0}, "notes_on_the_results": {"notes": ["By their coarse meshes of k-points, the list's energies can be several meV off.", "Spins are parallel out to 6.42 Å, and opposed in all of the V–V pairs at 6.65 Å and in all at 6.70 Å. The spins form alternating (001) layers, 4.7 Å apart. With its spins parallel, the net moment is 3.00 μB per formula unit, which counts the spin outside the spheres too.", "This is the lowest state found from nine collinear starts. The list's distances and energies, per V, are from rougher runs with fewer k-points, on the structure relaxed from parallel spins. With the full k-points, and relaxed only where that promised a gain, this state lies 18.1 meV per V below parallel spins. Relaxing this order promised next to no gain, so its structure is the one to which the parallel start relaxed. The list leaves out further states, from −10.1 up.", "Without a U, the gap in r²SCAN of a compound with moments on an open d shell can be several times too narrow."]}}